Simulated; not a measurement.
{"formula": "BiMn2O5", "space_group": "Pbam", "property": "the elastic constants, and the bulk, shear and Young's moduli", "method": {"name": "small strains, starting from the crystal as relaxed in r²SCAN+rVV10", "program": "our DFT code", "run_in": "r²SCAN+rVV10", "as_run": ["Our DFT code strained the relaxed crystal, in r²SCAN+rVV10."], "by_quantity": ["bulk modulus: r²SCAN+rVV10, Hill's mean"], "in_general": "The cell is strained slightly along each independent direction, its atoms are relaxed, and the elastic constants are read from the stresses, in the ground state's own method and magnetic order. The moduli are Hill's means for a dense polycrystal at 0 K. They say how a perfect crystal gives at first, and nothing of when it yields or breaks. Our DFT code, VASP or ABINIT gives the forces and stresses, and our own scripts fit the constants to them. Outside our DFT code they also relax the atoms, and they correct VASP's stress for its cutoff."}, "notes": ["Our DFT code strained the relaxed crystal, in r²SCAN+rVV10."], "structure": {"cell": {"a": 7.476, "b": 8.542, "c": 5.719}, "sites": [["Bi", "4g", 0.1541, 0.3329, 0], ["Mn", "4e", 0, 0, 0.2598], ["Mn", "4h", 0.0941, 0.6492, 0.5], ["O", "4f", 0, 0.5, 0.2847], ["O", "4g", 0.1555, 0.0544, 0], ["O", "4h", 0.1462, 0.0724, 0.5], ["O", "8i", 0.1111, 0.7996, 0.254]], "relaxed_in": "r²SCAN+rVV10", "starting_structure": "a measured one from the Crystallography Open Database"}, "values": {"bulk_modulus_in_GPa": 157, "shear_modulus_in_GPa": 77, "Young's_modulus_in_GPa": 198}, "notes_on_the_results": {"notes": ["Elastic constants in GPa (atoms relaxed under strains of about 1%, x along a and y in the plane of a and b): C₁₁ = 176, C₁₂ = 114, C₁₃ = 99.6, C₂₂ = 326, C₂₃ = 131, C₃₃ = 299, C₄₄ = 86.5, C₅₅ = 80.0, C₆₆ = 73.3.", "A polycrystal, by Hill's mean: bulk modulus 157 GPa, shear modulus 76.7 GPa, Young's modulus 198 GPa, Poisson's ratio 0.29."]}, "run_times": {"this_calculation": ["Our DFT code, r²SCAN+rVV10 relaxation in a fixed cell for the elastic constants, 7 runs (64 atoms, 36 k-points, spin-polarised): from 74 s (2 steps) to 3.7 min (6 steps) on 16 vCPUs (AMD EPYC), summing to 22 min."]}}